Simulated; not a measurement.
{"formula": "YFe2", "space_group": "Fd-3m", "property": "shifts of the vibrations at Γ with pressure", "method": {"name": "harmonic modes at Γ, from force constants by displacements in r²SCAN, in cells with 2% less and more volume, with the shape and atoms relaxed, in the same magnetic order", "program": "The DFT code, with our own scripts for the modes and their slopes", "known_error": "In our only test on a metal, Sb, the slope was nearly twice the measured one, while in 14 insulators without moments, half of 62 measured slopes, all under 10 cm⁻¹ per GPa, were met within 0.4."}, "notes": ["A Grüneisen parameter is −d ln ν/d ln V, and a slope is that times the frequency over the bulk modulus, both at zero pressure and 0 K.", "In our tests, two codes' Grüneisen parameters differed by up to 0.15 for lines above 170 cm⁻¹, and mostly by up to 0.4 for those from 90 to 150, and none under 90 was compared. For a line near 90 cm⁻¹ that pressure softens fast, they were −5.9 and −4.4.", "In our tests on 20 non-magnetic metals in r²SCAN, 1.5 times the k-points along each axis changed the highest line's Grüneisen parameter by 3% or less in 18, and by 10 and 14% in the other two.", "The k-points can move a metal's low modes far: in our tests a denser mesh raised one by half in one metal, and made a large imaginary one real in another.", "The remaining notes are on the crystal's structure and ground state.", "r²SCAN puts the magnetic metals Cr, Fe and Co too low in energy beside many of their compounds, so one that has been made can seem unstable, most of all where that element is among its competing phases.", "r²SCAN can give a metal moments that are too large, or that the real one lacks, and can choose the wrong order."], "caution": "Some of these results are doubtful; see the notes after them.", "values": {"highest_mode_slope_cm-1_per_GPa": 1.7, "highest_mode_gruneisen_parameter": 0.83, "least_gruneisen_parameter_of_modes_from_50_cm-1": 0.83, "modes": [{"frequency_cm-1": 143, "symmetry": "Eu", "allowed_in": "neither Raman nor infrared", "gruneisen_parameter": 5.4, "slope_cm-1_per_GPa": 8.3, "kinetic_energy_and_motion": "Fe 100%"}, {"frequency_cm-1": 144, "symmetry": "T1u", "allowed_in": "infrared", "gruneisen_parameter": 1.6, "slope_cm-1_per_GPa": 2.5, "kinetic_energy_and_motion": "Fe 65%, Y 35%"}, {"frequency_cm-1": 175, "symmetry": "T1u", "allowed_in": "infrared", "gruneisen_parameter": 4.01, "slope_cm-1_per_GPa": 7.5, "kinetic_energy_and_motion": "Fe 79%, Y 21%"}, {"frequency_cm-1": 181, "symmetry": "A2u", "allowed_in": "neither Raman nor infrared", "gruneisen_parameter": 4.25, "slope_cm-1_per_GPa": 8.2, "kinetic_energy_and_motion": "Fe 100%"}, {"frequency_cm-1": 181, "symmetry": "T2g", "allowed_in": "Raman", "gruneisen_parameter": 1.34, "slope_cm-1_per_GPa": 2.6, "kinetic_energy_and_motion": "Y 100%"}, {"frequency_cm-1": 196, "symmetry": "T2u", "allowed_in": "neither Raman nor infrared", "gruneisen_parameter": 0.83, "slope_cm-1_per_GPa": 1.7, "kinetic_energy_and_motion": "Fe 100%"}], "bulk_modulus_GPa": 94}, "structure": {"origin_choice": 2, "cell": {"a": 7.36}, "sites": [["Y", "8a", 0.125, 0.125, 0.125], ["Fe", "16d", 0.5, 0.5, 0.5]], "relaxed_in": "r²SCAN", "starting_structure": "a calculated one from the Materials Project"}, "ground_state": {"method": "r²SCAN", "program": "dft", "energy_above_hull_meV_per_atom": 56, "magnetic_order": "ferrimagnetic"}, "notes_on_the_results": {"notes": ["If it's really a metal, free electrons largely hide the infrared lines.", "A separate calculation of its harmonic spectrum, by frozen waves, found no imaginary mode at its own wavevectors."]}, "run_times": {"this_property": ["r²SCAN relaxation in a fixed cell, 3 runs (6 atoms, 1,024 k-points, spin-polarised, 1 step): 5 to 9 s each on 16 vCPUs (AMD EPYC), summing to 20 s.", "r²SCAN finite-difference Γ-point phonons with their ground state, 3 runs (6 atoms, 1,024 k-points, spin-polarised): 71 to 78 s each on 16 vCPUs (AMD EPYC), summing to 3.7 min.", "Together these used 65 vCPU-minutes."]}}